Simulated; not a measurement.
{"formula": "Ba2CuSnS5", "space_group": "Cmc2_1", "property": "magnetic moments under pressure", "method": {"name": "r²SCAN+rVV10, from cells of slightly less and more volume with the shape and atoms relaxed, at 0 K", "program": "dft", "known_error": "In our tests of r²SCAN on three strongly magnetic metals, the net moment's fall with pressure was within 12% of the measured one in two of them, but three times too small in YFe₂, and in 29 crystals whose d ln m/d ln V was 1 or more, another meta-GGA found no magnetic order in half, and typically differed by a factor of two in the rest."}, "notes": ["The values leave out spin–orbit coupling."], "caution": "Some of these results are doubtful; see the notes after them.", "structure": {"cell": {"a": 4.007, "b": 18.145, "c": 12.4}, "sites": [["Ba", "4a", 0, 0.1166, 0], ["Ba", "4a", 0, 0.1254, 0.3849], ["Cu", "4a", 0, 0.4352, 0.2726], ["Sn", "4a", 0, 0.2116, 0.6799], ["S", "4a", 0, 0.0701, 0.6878], ["S", "4a", 0, 0.2895, 0.0418], ["S", "4a", 0, 0.3035, 0.322], ["S", "4a", 0, 0.3473, 0.6913], ["S", "4a", 0, 0.501, 0.4247]], "relaxed_in": "r²SCAN+rVV10", "starting_structure": "a calculated one from the Alexandria database"}, "values": {"log_moment_slope_with_log_volume": null, "hydrostatic_bulk_modulus_GPa": 35.7}, "ground_state": {"method": "r²SCAN+rVV10", "program": "dft", "energy_above_hull_meV_per_atom": 86, "magnetic_order": "antiferromagnetic"}, "notes_on_the_results": {"notes": ["With 2% less and more volume (steps of 0.02 in ln V), and the shape and atoms relaxed, in the same magnetic order, the pressure changes by +0.83 and −0.60 GPa, which is a bulk modulus of 35.7 GPa. Each 1% of volume changes a by 0.28%, b by 0.47% and c by 0.26%.", "The integral of the spin density's size, which is 0.08 μB per atom, changes by +2.68% when squeezed and by +33.25% when stretched. Those make no single slope, as where the spin state changes. The squeezed side alone gives a d ln m/d ln V of −1.34 and the stretched side 16.62, and neither counts as a result.", "The remaining notes are on the crystal's structure and ground state.", "DFT often gives a metal weak moments that the real one lacks, so this one's may not be real."]}, "run_times": {"this_property": ["r²SCAN+rVV10 relaxation in a fixed cell, 8 runs (18 atoms, 192 k-points, spin-polarised): from 3.2 min to 8.2 min (both of those: 5 steps) on 16 vCPUs (Intel Xeon), summing to 37 min."]}}